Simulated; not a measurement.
{"formula": "Ti5V", "space_group": "Amm2", "property": "relaxed structure and formation energy", "method": {"name": "r²SCAN", "program": "dft", "known_error": "On magnetic metals in our tests, it missed measured formation enthalpies by 0.08 eV per atom and volumes by 2% on average. Its competing phases and elements may have used any of our builds. Put on one zero, their energies agreed within 0.13 meV per atom in nine of ten, but about one magnetic run in fifty ended in another state."}, "notes": ["A learned potential took the relaxation's first steps, and DFT finished it. No distortion of lower symmetry was looked for, except any that an order of spins or orbitals brings, so the crystal may be unstable against one.", "The hull is built from a list of measured and predicted phases of these elements, in the same method. Most of those were relaxed by a learned potential and then loosely by DFT, which in a few left the potential's cell as it was.", "In our tests the cohesive energies of 22 transition metals missed by 0.4 eV per atom on average, and a compound carries its elements' errors in proportion.", "The states at the Fermi level are averaged over about 0.1 eV.", "A label such as Ti1 counts that element's sites, in the structure's order.", "The formation energy is relative to ω-Ti (lower in r²SCAN than its usual form) and bcc V.", "Our list of phases has no other structure of this formula, so none was compared.", "r²SCAN can give a metal moments that are too large, or that the real one lacks, and can choose the wrong order."], "caution": "Some of these results are doubtful; see the notes after them.", "structure": {"cell": {"a": 4.328, "b": 10.041, "c": 4.702}, "sites": [["Ti", "2a", 0, 0, 0], ["Ti", "4d", 0, 0.1615, 0.4945], ["Ti", "4e", 0.5, 0.1631, 0.9329], ["V", "2b", 0.5, 0, 0.4359]], "relaxed_in": "r²SCAN", "before_relaxation": {"source": "a calculated one from the Open Quantum Materials Database", "space_group": "P-62m", "cell": {"a": 4.99, "c": 4.577}, "sites": [["Ti", "2c", "1/3", "2/3", 0], ["Ti", "3g", 0.3192, 0, 0.5], ["V", "1a", 0, 0, 0]]}}, "values": {"formation_energy_eV_per_atom": 0.042, "energy_above_hull_meV_per_atom": 47, "cohesive_energy_eV_per_atom": 4.64, "band_gap_eV": 0.0, "states_at_fermi_level_per_eV_per_atom": 0.95, "unenhanced_sommerfeld_coefficient_mJ_per_K2_per_mol_of_atoms": 2.25, "density_g_per_cm3": 4.72, "volume_Å3_per_atom": 17.03, "magnetic_order": "antiferromagnetic", "kind_of_order_is_decided_in_this_method": true, "net_moment_μB_per_formula_unit": 0.0, "dimensions_of_bonding": 3, "is_polar": true, "nearest_neighbours_Å": {"Ti–V": 2.72, "Ti–Ti": 2.73}, "neighbours": {"Ti1": "10 Ti (8 at 2.73 to 2.88 and 2 at 3.40 Å) and 4 V (2 at 2.98 and 2 at 3.42 Å)", "Ti2": "2 V at 2.72 Å and 12 Ti at 2.81 to 3.41 Å", "Ti3": "11 Ti at 2.73 to 3.41 Å and 3 V (1 at 2.85, 1 at 2.88 and 1 at 3.38 Å)", "V": "14 Ti (10 at 2.72 to 2.98 and 4 at 3.38 to 3.42 Å)"}, "lowest_mixture_of_other_formulas": [{"formula": "Ti", "share_of_atoms": 0.75}, {"formula": "TiV2", "space_group": "I4/mmm", "share_of_atoms": 0.25, "formation_energy_eV_per_atom": -0.016, "structure_is_from": "Alexandria"}], "energy_above_that_mixture_meV_per_atom": 47}, "notes_on_the_results": {"notes": ["The crystal's relaxation began in space group P-62m with 6 atoms in the primitive cell, and didn't keep that symmetry.", "Against the structure on which the magnetic orders were first compared, the lowest one's relaxation strains the crystal by up to 11.6% and shifts atoms by up to 0.29 Å."]}, "run_times": {"relaxation_and_ground_state": ["The learned potential PET-OMat, first guess at the structure, which DFT may not use (6 atoms): 10 s on 4 vCPUs (Intel Xeon).", "r²SCAN single point, 21 runs: from 3 s (6 atoms, 392 k-points, light settings) to 2.1 min (12 atoms, 432 k-points, spin-polarised) on 4 vCPUs, summing to 14 min.", "r²SCAN relaxation, 10 runs (spin-polarised): from 30 s (6 atoms, 441 k-points, 6 steps) to 4.0 min (24 atoms, 128 k-points, 5 steps) on 4 vCPUs (Intel Xeon), summing to 16 min.", "r²SCAN single point, 5 runs (spin-polarised): from 21 s (6 atoms, 384 k-points, light settings) to 81 s (12 atoms, 48 k-points) on 4 vCPUs, summing to 3.6 min.", "r²SCAN single point with band energies (12 atoms, 550 k-points, bands at 225 k-points, spin-polarised): 1.8 min on 4 vCPUs (Intel Xeon 6975P-C).", "Together these used 2.4 vCPU-hours."]}}